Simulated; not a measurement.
{"formula": "RbGaH3", "space_group": "Imm2", "property": "relaxed structure and formation energy", "method": {"name": "r²SCAN", "program": "dft", "known_error": "On compounds other than oxides and halides in our tests, it missed measured formation enthalpies by 0.06 eV per atom and volumes by 1.6% on average. Its competing phases and elements may have used any of our builds. Put on one zero, their energies agreed within 0.13 meV per atom in nine of ten, but about one magnetic run in fifty ended in another state."}, "notes": ["A learned potential took the relaxation's first steps, and DFT finished it. No distortion of lower symmetry was looked for, except any that an order of spins or orbitals brings, so the crystal may be unstable against one.", "The hull is built from a list of measured and predicted phases of these elements, in the same method. Most of those were relaxed by a learned potential and then loosely by DFT, which in a few left the potential's cell as it was.", "The formation energy leaves out zero-point energy, which matters with so much hydrogen.", "A label such as H1 counts that element's sites, in the structure's order.", "The formation energy is relative to bcc Rb, α-Ga and H₂ molecules.", "Our list of phases has no other structure of this formula, so none was compared.", "The gap in r²SCAN is typically 20 to 30% too narrow, by our tests."], "structure": {"cell": {"a": 7.318, "b": 10.829, "c": 4.985}, "sites": [["Rb", "4d", 0, 0.1847, 0], ["Ga", "4c", 0.3316, 0, 0.4113], ["H", "4c", 0.2566, 0, 0.1079], ["H", "8e", 0.2309, 0.1192, 0.5391]], "relaxed_in": "r²SCAN", "before_relaxation": {"source": "a calculated one from the Alexandria database", "space_group": "Imm2", "cell": {"a": 7.317, "b": 10.864, "c": 4.984}, "sites": [["Rb", "4d", 0, 0.186, 0], ["Ga", "4c", 0.3303, 0, 0.4107], ["H", "4c", 0.2529, 0, 0.1056], ["H", "8e", 0.2299, 0.12, 0.5412]]}}, "values": {"formation_energy_eV_per_atom": -0.247, "energy_above_hull_meV_per_atom": 33, "cohesive_energy_eV_per_atom": 2.37, "band_gap_eV": 3.53, "gap_is_direct": false, "least_direct_gap_eV": 3.86, "density_g_per_cm3": 2.66, "volume_Å3_per_atom": 19.75, "magnetic_order": "none", "dimensions_of_bonding": 3, "is_polar": true, "nearest_neighbours_Å": {"Ga–H": 1.61, "Rb–H": 2.8}, "neighbours": {"Rb": "8 H at 2.80 to 3.25 Å", "Ga": "3 H (1 at 1.61 and 2 at 1.62 Å) and 1 Ga at 2.46 Å [GaH₃, with angles of 102 and 106°]", "H1": "1 Ga at 1.61 Å and 2 Rb at 2.80 Å", "H2": "1 Ga at 1.62 Å and 3 Rb (1 at 2.90, 1 at 2.94 and 1 at 3.25 Å)"}, "shortest_distances_of_other_pairs_Å": {"Rb–Ga": 3.66}, "lowest_mixture_of_other_formulas": [{"formula": "RbGaH4", "space_group": "Pnma", "share_of_atoms": 0.6, "formation_energy_eV_per_atom": -0.262, "structure_is_from": "the Materials Project"}, {"formula": "RbGaH2", "space_group": "Pnma", "share_of_atoms": 0.4, "formation_energy_eV_per_atom": -0.307, "structure_is_from": "the Materials Project"}], "energy_above_that_mixture_meV_per_atom": 33}, "notes_on_the_results": {"notes": ["No moments survive from a start with parallel spins.", "The band gap is indirect, from the zone-boundary point k = (0.5, 0.5, 0.5) to the zone-boundary point k = (0, 0.5, 0.5). The least direct gap lies at the zone-boundary point k = (0, 0.5, 0.5). Here k is in the reciprocal axes of the conventional cell."]}, "run_times": {"relaxation_and_ground_state": ["The learned potential PET-MAD, first guess at the structure, which DFT may not use (10 atoms): 9 s on 4 vCPUs (Intel Xeon).", "r²SCAN single point, 2 runs (10 atoms): 22 s (72 k-points, spin-polarised) and 22 s (192 k-points) on 4 vCPUs (Intel Xeon).", "r²SCAN relaxation (10 atoms, 72 k-points, 6 steps): 14 s on 4 vCPUs (Intel Xeon).", "r²SCAN single point with band energies, 2 runs (10 atoms, 72 k-points): 14 s (bands at 51 k-points) and 18 s (bands at 71 k-points) on 4 vCPUs (Intel Xeon).", "Together these used 6.6 vCPU-minutes."]}}